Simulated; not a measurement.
{"formula": "CaMn2O4", "space_group": "Pbcm", "property": "relaxed structure and ground state", "method": {"name": "vdW-DF3-opt2", "program": "VASP 6.6.1", "in_general": "The crystal is relaxed with density functional theory in VASP, a plane-wave PAW code, using vdW-DF3-opt2, a nonlocal van der Waals functional, with spin. DFT starts from a learned potential's guess (PET-MAD or PET-OMat) where that lies near the starting structure, and from the starting structure too where the guess goes far. A few collinear magnetic orders are tried wherever a moment survives, and the relaxation keeps the starting symmetry unless such an order lowers it. All this is at 0 K, for perfectly ordered crystals, without zero-point energy, spin–orbit coupling or a Hubbard U. VASP gives the energies, forces and stresses, and our own optimiser moves the atoms and the cell, with the stress corrected for the finite cutoff.", "caveats": ["This functional's exchange is a GGA's, which makes a magnetic insulator's gap far too narrow, or closes it. In our test rev-vdW-DF2 gave NiCl₂ 1.0 eV, where HSE06 gave 4.2."]}, "notes": ["This functional's exchange is a GGA's, which makes a magnetic insulator's gap far too narrow, or closes it. In our test rev-vdW-DF2 gave NiCl₂ 1.0 eV, where HSE06 gave 4.2."], "structure": {"cell": {"a": 3.165, "b": 9.871, "c": 9.649}, "sites": [["Ca", "4d", 0.1802, 0.1461, 0.25], ["Mn", "8e", 0.3035, 0.6146, 0.5679], ["O", "4c", 0.0931, 0.25, 0], ["O", "4d", 0.3084, 0.8168, 0.25], ["O", "8e", 0.3053, 0.5275, 0.1079]], "relaxed_in": "vdW-DF3-opt2", "starting_structure": "a measured one from the Crystallography Open Database", "before_relaxation": {"space_group": "Pbcm", "cell": {"a": 3.149, "b": 9.98, "c": 9.66}, "sites": [["Ca", "4d", 0.185, 0.15, 0.25], ["Mn", "8e", 0.292, 0.613, 0.567], ["O", "4c", 0.099, 0.25, 0], ["O", "4d", 0.31, 0.814, 0.25], ["O", "8e", 0.295, 0.5263, 0.1085]]}}, "values": {"volume_Å3_per_atom": 10.76, "density_g_per_cm3": 4.71, "formation_energy_eV_per_atom": -2.317, "band_gap_eV": 1.41, "least_direct_gap_eV": 1.41, "magnetic_order": "antiferromagnetic", "net_spin_moment_μB_per_formula_unit": 0.0, "largest_atomic_spin_moment_μB": 3.0}, "measured": ["Measured at 280 K: a = 3.149 Å, b = 9.980 Å and c = 9.660 Å (Zouari et al., Journal of Alloys and Compounds, 2003; COD 9012372). The relaxed volume is 0.7% smaller. In the measured cell, the relaxed fractional coordinates put every atom within 0.05 Å of its measured place."], "notes_on_the_results": {"notes": ["Relaxed CaMn₂O₄: space group Pbcm, 28 atoms in the primitive cell, 10.76 Å³ per atom, 4.71 g/cm³", "Neighbours: Ca has 8 O at 2.29 to 2.64 Å [1 more O at 3.28 Å]. Mn has 6 O (4 at 1.88 to 1.95 and 2 at 2.41 to 2.42 Å) [MnO₆ octahedron, uneven bonds, angles 81 to 94°]. O1 has 4 Mn (2 at 1.95 and 2 at 2.42 Å, the nearest two 100° apart) and 2 Ca at 2.64 Å. O2 has 2 Mn at 1.88 Å (138° apart) and 2 Ca at 2.29 and 2.34 Å. O3 has 3 Mn (1 at 1.90, 1 at 1.91 and 1 at 2.41 Å, the nearest two 99° apart) and 2 Ca at 2.37 and 2.43 Å. The shortest Mn–Mn distance is 2.90 Å, Ca–Mn 3.14 Å and Ca–Ca 3.16 Å.", "Formation energy: −2.317 eV per atom, from fcc Ca (space group Fm-3m), antiferromagnetic fcc Mn (space group Fm-3m, not its usual form) and O₂ molecules.", "Magnetism: antiferromagnetic, with no net moment. Spins are opposed in all of the Mn–Mn pairs at 2.90 Å and in all at 2.98 Å. The pairs that O bridges at over 140° are Mn–O–Mn at 4.34 Å (168°), all parallel. The moments within atomic spheres, whose radii are about 0.4 of each atom's shortest bond and so grow with it, are Mn ±3.00, O3 ±0.03 μB.", "This is the lowest state found from 25 collinear starts. On the structure relaxed from parallel spins, rougher runs with fewer k-points give the states these energies in meV per Mn, by the share of Mn–Mn pairs that are opposed: this order (all at 2.90 Å, all at 3.08 Å, all at 3.16 Å, none at 3.20 Å, all at 3.50 Å and none at 4.41 Å), −110; none at 2.90 Å, all at 3.08 Å, all at 3.16 Å, all at 3.20 Å, all at 3.50 Å and none at 4.41 Å, −88; all at 2.90 Å, all at 3.08 Å, all at 3.16 Å, none at 3.20 Å, none at 3.50 Å and none at 4.41 Å, −84; all at 2.90 Å, none at 3.08 Å, none at 3.16 Å, all at 3.20 Å, all at 3.50 Å and none at 4.41 Å, −82; all at 2.90 Å, none at 3.08 Å, all at 3.16 Å, none at 3.20 Å, all at 3.50 Å and all at 4.41 Å, −74; parallel, 0. With each relaxed and with the full k-points, this state lies 123 meV per Mn below parallel spins. The list leaves out further states, from −73 up.", "Band gap (vdW-DF3-opt2): 1.41 eV, direct. That is in the zone of the magnetic cell, which is twice as large as the crystal's primitive cell and folds its bands."]}, "run_times": {"this_calculation": ["The learned potential PET-OMat, first guess at the structure, which DFT may not use (28 atoms): 10 s on 4 vCPUs (AMD EPYC).", "VASP, vdW-DF3-opt2 single point, 31 runs (spin-polarised): from 2.5 min (28 atoms, 32 k-points, light settings) to 21 min (56 atoms, 45 k-points) on 32 vCPUs, summing to 3.8 h.", "The learned potential PET-OMat, finite-difference Hessian to precondition DFT's relaxation, 4 runs: from 13 s to 17 s (both of those: 28 atoms) on 4 vCPUs (Intel Xeon), summing to 63 s.", "VASP, vdW-DF3-opt2 relaxation, 4 runs (spin-polarised): from 13 min (28 atoms, 32 k-points, 4 steps) to 46 min (56 atoms, 12 k-points, 5 steps) on 32 vCPUs, summing to 92 min.", "VASP, vdW-DF3-opt2 single point with band energies (56 atoms, 45 k-points, bands at 58 k-points, spin-polarised): 91 min on 32 vCPUs (AMD EPYC).", "Together these used 218 vCPU-hours."]}}